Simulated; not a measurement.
{"formula": "SrPdZn2", "space_group": "R-3m", "property": "orbital make-up of the electronic states", "method": {"name": "r²SCAN, with Löwdin's projections of the states", "program": "our DFT code", "known_error": "In our tests on 61 crystals, our DFT code and VASP agreed within 0.05 eV on a centre and 1 point on a share nine times in ten, but another choice of orbitals often changes a share by 10 to 60% of itself, and typically moves a centre by 0.1 eV, or by 0.3 for an early metal's d and 0.7 for a metal's p."}, "notes": ["Our DFT code projects the states on free atoms' orbitals, made orthogonal by Löwdin's method, and our own script averages over energy, so counts and shares are approximate.", "A shell's centre is the mean energy of the middle 80% of its filled states, over all its element's atoms, and its marks are the means around their 10% and 90% points. Its count includes its share of the bonds, so a formally empty shell has one too.", "In our tests against measurement (in arXiv:1505.05245 and arXiv:2007.11150), r²SCAN put the d states of Zn and Cd 1.6 to 3.2 eV too high.", "Energies are from the Fermi level, and states are counted down to −12 eV, or −17 for Zn 3d. A shell may have gaps between its marks, so its centre is a mean and needn't be a level. Weight in a distant band can pull a mark far out, and the centre too.", "Densities of states are of both spins, and are converged to about 5%, except beside narrow peaks and in dips. Those at the Fermi level are averaged over about 0.1 eV, so beside a steep edge they take in its tail.", "The empty d shell of Sr is projected on for the shares, and not for the counts.", "The d shell of Sr is wide enough to take in part of the neighbours' states, so its weight at the Fermi level can be too high."], "caution": "Some of these results are doubtful; see the notes after them.", "values": {"filled_shells": {"Pd 4d": {"electrons_per_atom": 9.6, "centre_eV": -3.14, "lower_mark_eV": -4.7, "upper_mark_eV": -2.3}, "Zn 3d": {"electrons_per_atom": 10.0, "centre_eV": -7.5, "lower_mark_eV": -7.8, "upper_mark_eV": -7.1}}, "states_at_the_fermi_level_per_eV_per_atom": 0.45, "mean_states_per_eV_per_atom_in_ranges_from_the_fermi_level": {"−1.5 to 0 eV": 0.37, "−0.3 to 0 eV": 0.41, "0 to 0.3 eV": 0.5, "0 to 1.5 eV": 0.57}, "shares_at_the_fermi_level_percent": {"Sr 4d": 31, "Pd 4d": 6, "Zn 3d": 1, "the rest": 61}, "states_at_the_fermi_level_per_eV_per_atom_of_its_element": {"Sr 4d": 0.57, "Pd 4d": 0.11, "Zn 3d": 0.008}}, "structure": {"cell": {"a": 4.372, "c": 16.145}, "sites": [["Sr", "3a", 0, 0, 0], ["Pd", "3b", 0, 0, 0.5], ["Zn", "6c", 0, 0, 0.1957]], "relaxed_in": "r²SCAN", "starting_structure": "a calculated one from the Alexandria database"}, "ground_state": {"method": "r²SCAN", "program": "our DFT code", "energy_above_hull_meV_per_atom": 17, "magnetic_order": "none"}, "notes_on_the_results": {"notes": ["Within 1.5 eV of the Fermi level the density of states, per eV and atom and averaged over about 0.1 eV, is highest (0.75) at +0.90 eV. Within 1.5 eV of the Fermi level it is lowest (0.29) at −0.70 eV.", "The rest of the states lies in shells that aren't named, such as most elements' outer s, or in no orbital, as between the atoms. At the Fermi level it is so large that the named shells are a poor description. Most metals' empty p shells aren't projected on, so their neighbours' counts and shares take in part of that weight."]}, "run_times": {"this_property": ["Our DFT code, r²SCAN single point with density of states, 2 runs (4 atoms, 10×10×10 k-mesh, 18×18×18 k-mesh for the density of states): 9 to 10 s each on 16 vCPUs (AMD EPYC).", "Of these, the runs added for the analysis of the shells (methods run: r²SCAN) used 2.4 vCPU-minutes.", "Of these, the runs added for the analysis of the Fermi level (methods run: r²SCAN) used 2.7 vCPU-minutes.", "A calculation may also rest on runs that weren't added for it."]}}